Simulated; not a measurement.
{"formula": "GdCo9Si2", "space_group": "I4_1/amd", "property": "magnetic moments under pressure", "method": {"name": "r²SCAN, from cells of slightly less and more volume with the shape and atoms relaxed, at 0 K", "program": "dft", "known_error": "In our tests of r²SCAN on three strongly magnetic metals, the net moment's fall with pressure was within 12% of the measured one in two of them, but three times too small in YFe₂, and in 29 crystals whose d ln m/d ln V was 1 or more, another meta-GGA found no magnetic order in half, and typically differed by a factor of two in the rest."}, "notes": ["The remaining notes are on the crystal's structure and ground state.", "r²SCAN puts the magnetic metals Cr, Fe and Co too low in energy beside many of their compounds, so one that has been made can seem unstable, most of all where that element is among its competing phases.", "r²SCAN can give a metal moments that are too large, or that the real one lacks, and can choose the wrong order."], "values": {"log_moment_slope_with_log_volume": 0.84, "hydrostatic_bulk_modulus_GPa": 149}, "structure": {"origin_choice": 2, "cell": {"a": 9.539, "c": 6.472}, "sites": [["Gd", "4a", 0, 0.75, 0.125], ["Co", "4b", 0, 0.25, 0.375], ["Co", "32i", 0.1221, 0.0415, 0.1914], ["Si", "8d", 0, 0, 0.5]], "relaxed_in": "r²SCAN", "starting_structure": "a calculated one from the Open Quantum Materials Database"}, "ground_state": {"method": "r²SCAN", "program": "dft", "energy_above_hull_meV_per_atom": 91, "magnetic_order": "ferrimagnetic"}, "notes_on_the_results": {"notes": ["With 2% less and more volume (steps of 0.02 in ln V), and the shape and atoms relaxed, in the same magnetic order, the pressure changes by +2.81 and −3.15 GPa, which is a bulk modulus of 149 GPa. Each 1% of volume changes a by 0.21% and c by 0.58%.", "The integral of the spin density's size, which is 1.94 μB per atom, changes by −1.91% when squeezed and by +1.44% when stretched, so d ln m/d ln V is 0.84. The net moment changes by −0.407 and +0.269 μB per formula unit."]}, "run_times": {"this_property": ["r²SCAN relaxation in a fixed cell, 7 runs (24 atoms, 320 k-points, spin-polarised): from 30 s (1 step) to 2.2 min (3 steps) on 16 vCPUs, summing to 8.1 min."]}}